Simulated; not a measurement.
{"formula": "CdSe", "space_group": "P6_3mc", "property": "relaxed structure and ground state", "method": {"name": "r²SCAN-L", "program": "VASP 6.6.1", "in_general": "The crystal is relaxed with density functional theory in VASP, a plane-wave PAW code, using r²SCAN-L, a meta-GGA functional that takes the density's Laplacian in place of the orbitals' kinetic energy, with spin. DFT starts from a learned potential's guess (PET-MAD or PET-OMat) where that lies near the starting structure, and from the starting structure too where the guess goes far. A few collinear magnetic orders are tried wherever a moment survives, and the relaxation keeps the starting symmetry unless such an order lowers it. All this is at 0 K, for perfectly ordered crystals, without zero-point energy, spin–orbit coupling, a Hubbard U or long-range dispersion forces. VASP gives the energies, forces and stresses, and our own optimiser moves the atoms and the cell, with the stress corrected for the finite cutoff. With moments it converges badly in VASP at these settings. In our tests on 16 small magnets a tenth of its runs failed, and only four crystals had a result after four or more hours on 16 CPUs. Four elements that it doesn't take here converged in it to energies that seem too low by over 0.1 eV per atom, and a compound could do the same.", "caveats": ["In our tests this functional took one or more elements, which it isn't run on, to energies that seem too low by over 0.1 eV per atom. A compound could do the same."]}, "values": {"volume_Å3_per_atom": 29.16, "density_g_per_cm3": 5.45, "formation_energy_eV_per_atom": -0.723, "band_gap_eV": 0.9, "least_direct_gap_eV": 0.9, "magnetic_order": "none"}, "structure": {"cell": {"a": 4.356, "c": 7.099}, "sites": [["Cd", "2b", "1/3", "2/3", 0], ["Se", "2b", "1/3", "2/3", 0.3761]], "relaxed_in": "r²SCAN-L", "starting_structure": "a measured one from the Crystallography Open Database", "before_relaxation": {"space_group": "P6_3mc", "cell": {"a": 4.299, "c": 7.01}, "sites": [["Cd", "2b", "1/3", "2/3", 0], ["Se", "2b", "1/3", "2/3", 0.3768]]}}, "measured": ["Measured at an unlisted temperature: a = 4.299 Å and c = 7.010 Å (Freeman et al., Acta Crystallographica A, 1977; COD 9016056). The relaxed volume is 4.0% larger. In the measured cell, the relaxed fractional coordinates put every atom within 0.01 Å of its measured place."], "notes_on_the_results": {"notes": ["Relaxed CdSe: space group P6_3mc, 4 atoms in the primitive cell, 29.16 Å³ per atom, 5.45 g/cm³", "Neighbours: Cd has 4 Se (3 at 2.66 and 1 at 2.67 Å) [CdSe₄ tetrahedron]. Se has 4 Cd (3 at 2.66 and 1 at 2.67 Å).", "Formation energy: −0.723 eV per atom, from hcp Cd (space group P6_3/mmc) and trigonal Se (space group P3_121).", "Magnetism: no moments survive from a start with parallel spins.", "Band gap (r²SCAN-L): 0.90 eV, direct, at Γ."]}, "run_times": {"this_calculation": ["VASP, r²SCAN-L single point, 3 runs (4 atoms): from 59 s (75 k-points, spin-polarised, light settings) to 5.1 min (288 k-points) on 4 vCPUs (AMD EPYC), summing to 9.0 min.", "The learned potential PET-OMat, finite-difference Hessian to precondition DFT's relaxation (4 atoms): 16 s on 4 vCPUs (AMD EPYC).", "VASP, r²SCAN-L relaxation (4 atoms, 108 k-points, 3 steps): 5.3 min on 4 vCPUs (AMD EPYC).", "VASP, r²SCAN-L single point with band energies (4 atoms, 245 k-points, bands at 98 k-points): 3.3 min on 4 vCPUs (AMD EPYC).", "Together these used 71 vCPU-minutes."]}}